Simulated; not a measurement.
{"formula": "CoPO4", "space_group": "Pca2_1", "property": "magnetic ground state among collinear orders", "method": {"name": "r²SCAN+U (U = 2.3 eV on Co)", "program": "dft", "known_error": "On oxides and halides with a U in our tests, it told rightly whether a magnet has a net moment or is an antiferromagnet in 158 of 184, missed measured ordered moments by 0.3 μB on average, and gave an order to 10 of 11 that really have none. Its competing phases and elements may have used any of our builds. Put on one zero, their energies agreed within 0.13 meV per atom in nine of ten, but about one magnetic run in fifty ended in another state."}, "notes": ["The moments are spins alone, and a site's is that within a sphere whose radius is about 0.4 of its atom's shortest bond.", "A label such as Co1 counts that element's sites, in the structure's order.", "In our tests on oxides, the gap in r²SCAN with a U missed measured ones by 0.5 eV on average, and was about as often too wide as too narrow."], "caution": "Some of these results are doubtful; see the notes after them.", "values": {"magnetic_order": "ferrimagnetic", "kind_of_order_is_decided_in_this_method": true, "net_moment_μB_per_formula_unit": 0.0, "site_moments_μB": {"Co1": 2.91, "Co2": -2.9, "O1": 0.12, "O2": 0.14, "O3": -0.11, "O4": 0.13, "O5": -0.14, "O6": 0.11, "O7": -0.12, "O8": -0.14}, "list_of_orders": [{"order": "spins opposed in none of the Co1–Co2 pairs at 4.30 Å, none at 4.71 Å, none at 4.73 Å and all at 4.99 Å", "energy_meV_per_magnetic_atom": -20}, {"order": "the ground state's order (spins opposed in all of the Co1–Co2 pairs at 4.30 Å, all at 4.71 Å, all at 4.73 Å and all at 4.99 Å)", "energy_meV_per_magnetic_atom": -19.4}, {"order": "spins opposed in none of the Co1–Co2 pairs at 4.30 Å, all at 4.71 Å, all at 4.73 Å and all at 4.99 Å", "energy_meV_per_magnetic_atom": -18.1}, {"order": "spins opposed in all of the Co1–Co2 pairs at 4.30 Å, all at 4.71 Å, none at 4.73 Å and none at 4.99 Å", "energy_meV_per_magnetic_atom": -16.4}, {"order": "parallel spins", "energy_meV_per_magnetic_atom": 0}]}, "structure": {"cell": {"a": 10.237, "b": 5.222, "c": 13.396}, "sites": [["Co", "4a", 0.032, 0.1009, 0], ["Co", "4a", 0.2126, 0.4821, 0.2484], ["P", "4a", 0.0373, 0.6028, 0.8743], ["P", "4a", 0.2178, 0.9865, 0.6267], ["O", "4a", -0.0047, 0.5612, 0.4665], ["O", "4a", -0.0034, 0.8804, 0.8961], ["O", "4a", 0.0367, 0.4887, 0.281], ["O", "4a", 0.0706, 1.0071, 0.6052], ["O", "4a", 0.1847, 0.5886, 0.8542], ["O", "4a", 0.2072, 0.0815, 0.0348], ["O", "4a", 0.2513, 0.1438, 0.2206], ["O", "4a", 0.2531, 0.7045, 0.6457]], "relaxed_in": "r²SCAN+U (U = 2.3 eV on Co)", "starting_structure": "a calculated one from the Materials Project"}, "ground_state": {"method": "r²SCAN+U", "program": "dft", "energy_above_hull_meV_per_atom": 69}, "notes_on_the_results": {"notes": ["By their coarse meshes of k-points, the list's energies can be several meV off.", "Another structure of this formula, one from the Materials Project in space group Cmcm, lies 54 meV per atom below the crystal.", "Another structure of this formula, one from the Materials Project in space group Pnma, lies 47 meV per atom below the crystal.", "Its opposed Co moments are equal, as in an antiferromagnet, and it counts as ferrimagnetic only because no symmetry relates their sites. Spins are opposed in all of the Co1–Co2 pairs at 4.30 Å and in all at 4.71 Å.", "No state is clearly lower than this one, of those found from 53 collinear starts. The list's distances and energies, per Co, are from rougher runs with fewer k-points, on the structure relaxed from parallel spins. With the full k-points, and relaxed only where that promised a gain, this state lies 19.4 meV per Co below parallel spins. Relaxing this order promised next to no gain, so its structure is the one to which the parallel start relaxed. The list leaves out further states, from −15.8 up.", "The electrons with a U may settle in several states, and this is the lowest that a search found in this cell."]}}